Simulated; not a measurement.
{"formula": "RbSrI2Br", "space_group": "P4/mmm", "property": "band gap", "method": {"name": "HSE06, without phonons or spin–orbit coupling, but for the values that name the coupling", "program": "dft"}, "notes": ["The change that spin–orbit coupling makes to the gap is from HSE06 made self-consistent with it."], "values": {"band_gap_eV": 4.45, "gap_type": "indirect", "valence_top_at": "A", "conduction_bottom_at": "Γ", "least_direct_gap_eV": 4.74, "least_direct_gap_at": "Γ", "band_gap_with_spin_orbit_eV": 4.26, "least_direct_gap_with_spin_orbit_eV": 4.4}, "structure": {"cell": {"a": 6.382, "c": 5.849}, "sites": [["Rb", "1a", 0, 0, 0], ["Sr", "1d", 0.5, 0.5, 0.5], ["I", "2e", 0, 0.5, 0.5], ["Br", "1c", 0.5, 0.5, 0]], "relaxed_in": "r²SCAN+rVV10", "starting_structure": "a calculated one from the Alexandria database"}, "ground_state": {"method": "r²SCAN+rVV10", "program": "dft", "energy_above_hull_meV_per_atom": 105, "band_gap_eV": 4.02, "band_gap_with_spin_orbit_eV": 3.84, "magnetic_order": "none"}, "notes_on_the_results": {"on_the_method": {"known_error": "In our tests on ten ionic halides to which it gave 4 to 6 eV, HSE06 was 1.1 to 2.6 eV narrower than the measured band gap."}}, "run_times": {"this_property": ["HSE06 single point with band energies, 2 runs (5 atoms): 4 s (3×3×3 k-mesh, bands at 1 k-point) and 13 s (36 k-points, bands at 4 k-points) on 16 vCPUs.", "HSE06+SOC single point with band energies (5 atoms, 3×3×3 k-mesh, bands at 1 k-point): 33 s on 16 vCPUs (Intel Xeon).", "Together these used 13 vCPU-minutes."]}}